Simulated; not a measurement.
{"subject": "Diffusion of one Ni adatom on Al(111) under 3% of biaxial tension", "series": ["Adatoms on Al(111) under 3% of biaxial tension, in which the adatom changes", "Ni adatoms on Al(111), under strain, in which the biaxial strain changes"], "substrate": "The cell has Al₆₄ and one adatom, in 11.62 × 11.62 Å at 60°, and is 22.4 Å high. It was cut from the fcc crystal (a = 3.990 Å in r²SCAN+rVV10), with close-packed rows along x, and its lowest 32 atoms are held. The clean slab was relaxed in each semilocal method, also from one random shake, which found nothing lower by over 0.02 eV. No other reconstruction was tried, whatever the real face does.", "method": {"r²SCAN+rVV10": "Plane-wave PAW in the DFT code, with a cutoff of 510 eV (the middle of a smooth one), 3 × 3 k-points centred on Γ, Gaussian smearing of 0.15 eV extrapolated to zero, and a dipole correction. Sites and saddles were run without spin, unless a test of each found a lower magnetic state. Each site and saddle is converged to 0.03 eV/Å on DFT's own forces, and each saddle's DFT curvature along its path is negative or nearly zero, unless a doubt says otherwise. Forces had an SCF tolerance of 1e-6 eV an atom, which is looser than the default. Each energy had the default, and the program's search for lower electronic states.", "PBEsol": "Converged in the same way at its own lattice constant (+0.6%), with a cutoff of 420 eV. r²SCAN+rVV10's points didn't give its barriers, so it had a search of its own, from those paths.", "RPBE": "Converged in the same way at its own lattice constant (+1.9%), with a cutoff of 420 eV. r²SCAN+rVV10's points didn't give its barriers, so it had a search of its own, from those paths.", "search": "The learned potential PET-OMat-S v1.0.0 and then PET-MAD-S v1.6.0, corrected to this case's 25 r²SCAN+rVV10 points, proposed the structures. From 6 unlike places it found 4 sites and traced 9 paths between sites, and 6 exchanges with one surface atom, of which DFT followed the lowest if it came within about 0.6 eV of the hops. Every energy here is DFT's, but which sites a saddle joins, and the stability of each point in other directions, rest on that corrected potential.", "left_out": "The energies have no zero-point or thermal part, and no spin–orbit coupling. The cell is neutral, and the surface has no defects but those named."}, "known_errors": ["No measurement on a strained, capped, alloyed or partly covered metal was compared. Against 87 measured barriers on flat faces, mostly of metals, r²SCAN+rVV10's median error is 26% (0.08 eV), more often too high than too low, which misses our mark of 20%. Between cases that share an adatom or a substrate and differ by over 0.1 eV, it has the right order in 169 of 186 pairs, with a mean error of 47% of the mean difference. The measurements have errors too, and those of different laboratories sometimes differ severalfold. On the 67 that all three have, the median errors are 25% in r²SCAN+rVV10, 26% in PBEsol and 19% in RPBE.", "Against 26 measured adsorption energies of metal atoms, nearly all on metals, r²SCAN+rVV10's median error is 26% (0.53 eV; always guessing the measured median gives 15%), and it binds too strongly in 21. That misses our mark of 10%.", "A harder search from other starts, begun on another potential, was made for 24 random cases of this sort. It changed none of 31 barriers by over 0.03 eV, and 2 more had a value in only one of the searches. Rearranged structures are only met by chance, and it met one over 0.1 eV below the usual search's lowest in 1 of those cases. In one its lowest site was 1.6 eV (20%) higher.", "In 15 random cases on flat metals, two more layers with a finer k-mesh and more vacuum changed barriers by a mean of 0.01 eV (2% of their mean size) and at most 0.03 eV, and adsorption energies by a mean of 0.04 eV (1% or less of their mean size) and at most 0.14 eV. In 1 case the larger cell gave no barrier. In one more the two cells' lowest sites were unlike structures, 2.8 eV apart.", "In 11 random cases on flat metals, a wider cell changed barriers by a mean of 0.01 eV (3% of their mean size) and at most 0.07 eV, and adsorption energies by a mean of 0.04 eV (1% of their mean size) and at most 0.11 eV. In one more the two cells' lowest sites were unlike structures, 1.1 eV apart."], "meanings": "An adsorption energy is from the clean slab and the free atom, and is negative where the atom binds. A barrier for hopping is the highest saddle on the lowest route that was found from the adatom's lowest site to a copy of it, less that site's energy. A structure counts as rearranged, and not as a site, if an atom of the slab has left its place, or if the adatom lies over 2 Å below where it would touch the slab from above (by covalent radii). In an exchange the adatom takes a surface atom's place, and that atom becomes the adatom. Its barrier also counts from the lowest site.", "doubts": ["Some of these results are doubtful; see the notes after them."], "energies_eV": {"barrier for hopping, in the easiest direction": {"r²SCAN+rVV10": 0.267, "PBEsol": 0.364, "RPBE": 0.261}, "barrier for exchange with a surface atom": {"r²SCAN+rVV10": 0.011, "PBEsol": 0.003, "RPBE": 0.007}, "adsorption energy": {"r²SCAN+rVV10": -4.204, "PBEsol": -5.071, "RPBE": -3.97}, "energy after an exchange, from the adatom's lowest site": {"r²SCAN+rVV10": -1.089}, "adsorption energy in the rearranged structure": {"r²SCAN+rVV10": -5.292}}, "agreement_between_methods": ["The barrier for hopping spans 0.103 eV among these 3 methods, or 35% of their mean size.", "The adsorption energy spans 1.101 eV among these 3 methods, or 25% of their mean size.", "Of the easiest hop and exchange, exchange is lower in r²SCAN+rVV10, PBEsol and RPBE.", "They agree on the sign of each energy that more than one of them gives."], "rates_per_second": {"about": "At 25, 100, 250 and 400 °C, for crossing one copy of that saddle from the site that its barrier counts from, by transition-state theory with no tunnelling or recrossing. The prefactors haven't been checked against measurements, and an error of 0.1 eV in a barrier changes a rate 49-fold at 25 °C and 5.6-fold at 400 °C.", "hopping, in the easiest direction": {"prefactor": "6.2e12, 7.8e12, 1.1e13, 1.4e13 (assumed to be kT/h, so these rates may be tenfold off or more)", "r²SCAN+rVV10": "1.9e8, 1.9e9, 2.9e10, 1.4e11", "PBEsol": "4.4e6, 9.4e7, 3.4e9, 2.6e10", "RPBE": "2.4e8, 2.3e9, 3.3e10, 1.6e11", "fastest_over_slowest": "55, 25, 9.8, 5.9"}, "exchange with a surface atom": {"prefactor": "6.2e12, 7.8e12, 1.1e13, 1.4e13 (assumed to be kT/h, so these rates may be tenfold off or more)", "note": "The barrier is under 3 kT from 25 °C in r²SCAN+rVV10, PBEsol and RPBE. The motion is then no longer by separate hops, and the rate is only a scale.", "r²SCAN+rVV10": "4.0e12, 5.5e12, 8.5e12, 1.2e13", "PBEsol": "5.5e12, 7.1e12, 1.0e13, 1.3e13", "RPBE": "4.7e12, 6.3e12, 9.3e12, 1.2e13", "fastest_over_slowest": "1.4, 1.3, 1.2, 1.1"}}, "routes_in_r²SCAN+rVV10": {"barrier for hopping, in the easiest direction": "Routes of this height span the whole plane. On the corrected potential one of them has 5 moves, of 0.3, 0.2, 0.6, 1.9 and 0.6 Å, and advances by (1.5, 2.5) Å. A move of under 0.3 Å is the surface's own rearrangement, such as a dimer's flip.", "barrier for exchange with a surface atom": "On the corrected potential the Al atom that is pushed out ends 2.3 Å from where the adatom was."}, "sites_and_saddles_in_r²SCAN+rVV10": {"lowest site": {"place": "0.2 Å from an hcp hollow (above an atom of the second layer)", "nearest_neighbours_A": "2 Al at 2.21, 1 Al at 2.28, 1 Al at 2.48", "height_over_the_clean_slab's_outermost_atom_A": 0.6, "most_displaced_atom_of_the_slab": "Al, by 0.58 Å", "adatom's_Hirshfeld_moment_muB": 0.0, "change_in_the_work_function_eV": 0.06, "atoms_around_the_adatom_A": "Ni 0.00 0.00 0.00; Al -1.68 1.34 -0.54; Al 0.32 -2.12 -0.54; Al 1.93 1.12 -0.49; Al 0.16 0.10 -2.47; Al -2.36 -1.36 -0.51; Al 3.15 -1.57 -0.59; Al 0.21 3.52 -0.59; Al -1.23 -2.42 -2.86; Al -2.71 0.14 -2.86; Al 1.70 -2.41 -2.87; Al -1.24 2.68 -2.87"}, "saddle of the hop": {"energy_over_the_lowest_site_eV": 0.267, "place": "0.3 Å from an fcc hollow (above no atom of the second layer)", "nearest_neighbours_A": "2 Al at 2.26, 1 Al at 2.33", "height_over_the_clean_slab's_outermost_atom_A": 1.43, "most_displaced_atom_of_the_slab": "Al, by 0.21 Å", "adatom's_Bader_charge_e": -1.59, "adatom's_Hirshfeld_moment_muB": 0.0, "change_in_the_work_function_eV": -0.05, "adatom's_rough_share_of_the_motion_along_the_path": 0.48, "atoms_around_the_adatom_A": "Ni 0.00 0.00 0.00; Al -0.31 1.73 -1.42; Al 1.34 -1.14 -1.42; Al -1.67 -0.96 -1.30; Al 2.56 1.48 -1.35; Al -3.19 1.56 -1.44; Al -0.24 -3.54 -1.44; Al 1.20 0.69 -3.66; Al -0.24 -1.81 -3.66; Al -1.69 0.70 -3.66"}, "saddle of the exchange": {"energy_over_the_lowest_site_eV": 0.011, "nearest_neighbours_A": "1 Al at 2.20, 2 Al at 2.25, 1 Al at 2.44", "height_over_the_clean_slab's_outermost_atom_A": 0.44, "most_displaced_atom_of_the_slab": "Al, by 0.87 Å", "adatom's_Hirshfeld_moment_muB": 0.0, "change_in_the_work_function_eV": 0.08, "adatom's_rough_share_of_the_motion_along_the_path": 0.25, "atoms_around_the_adatom_A": "Ni 0.00 0.00 0.00; Al -1.88 1.09 -0.34; Al 2.13 0.62 -0.36; Al 0.52 -2.16 -0.35; Al 0.27 -0.16 -2.42; Al -2.23 -1.64 -0.38; Al 0.31 2.75 -0.38; Al -1.17 2.36 -2.70; Al -2.63 -0.17 -2.70; Al 1.79 2.29 -2.70; Al -1.09 -2.70 -2.70; Al 3.42 -1.97 -0.47"}, "end of the exchange": {"energy_over_the_lowest_site_eV": -1.089, "nearest_neighbours_A": "1 Al at 2.34, 2 Al at 2.39, 2 Al at 2.40, 2 Al at 2.63, 1 Al at 2.65", "height_over_the_clean_slab's_outermost_atom_A": -0.45, "most_displaced_atom_of_the_slab": "Al, by 1.49 Å, with its neighbours 1 Ni at 2.34, 2 Al at 2.61 Å", "place": "in the place of the atom that it pushed out", "adatom's_Bader_charge_e": -3.29, "adatom's_Hirshfeld_moment_muB": 0.0, "change_in_the_work_function_eV": 0.06, "atoms_around_the_adatom_A": "Ni 0.00 0.00 0.00; Al 1.49 -0.86 1.59; Al 0.62 1.34 -1.88; Al -0.85 -1.21 -1.88; Al -0.88 2.19 0.43; Al -2.34 -0.34 0.43; Al 1.95 1.71 0.46; Al -0.51 -2.54 0.46; Al 1.95 -1.13 -1.40; Al -2.27 1.31 -1.82; Al 2.34 -3.12 0.59; Al 3.87 -0.47 0.59; Al -0.80 0.46 -4.02; Al 3.56 1.23 -1.79; Al 0.71 -3.70 -1.79"}, "other site 1": {"energy_over_the_lowest_site_eV": 0.007, "nearest_neighbours_A": "1 Al at 2.20, 2 Al at 2.25, 1 Al at 2.44", "height_over_the_clean_slab's_outermost_atom_A": 0.51, "most_displaced_atom_of_the_slab": "Al, by 0.79 Å", "adatom's_Hirshfeld_moment_muB": 0.0, "change_in_the_work_function_eV": 0.07, "atoms_around_the_adatom_A": "Ni 0.00 0.00 0.00; Al -1.86 1.07 -0.47; Al 2.10 0.70 -0.41; Al 0.44 -2.17 -0.41; Al 0.21 -0.12 -2.43; Al 0.25 2.84 -0.45; Al -2.33 -1.64 -0.45; Al -1.21 2.40 -2.78; Al -2.69 -0.15 -2.78; Al 3.34 -1.93 -0.54; Al 1.73 2.33 -2.77; Al -1.15 -2.67 -2.77"}, "other site 2": {"energy_over_the_lowest_site_eV": 0.133, "place": "0.2 Å from a bridge", "nearest_neighbours_A": "2 Al at 2.22, 1 Al at 2.40, 1 Al at 2.55", "height_over_the_clean_slab's_outermost_atom_A": 1.18, "most_displaced_atom_of_the_slab": "Al, by 0.42 Å", "adatom's_Bader_charge_e": -1.97, "adatom's_Hirshfeld_moment_muB": 0.0, "change_in_the_work_function_eV": 0.04, "atoms_around_the_adatom_A": "Ni 0.00 0.00 0.00; Al 0.73 -1.72 -1.20; Al -1.13 1.49 -1.20; Al 1.88 1.08 -1.02; Al -2.04 -1.18 -0.98; Al 0.50 0.29 -3.35; Al 3.56 -1.41 -1.18; Al 0.56 3.79 -1.18; Al -0.91 -2.21 -3.41; Al -2.37 0.32 -3.41"}}, "in_the_other_searches": {"PBEsol": {"lowest site": {"place": "0.3 Å from an hcp hollow (above an atom of the second layer)", "nearest_neighbours_A": "2 Al at 2.22, 1 Al at 2.30, 1 Al at 2.45", "size_of_the_adatom's_moment_muB": 0.0}, "saddle of the easiest hop": {"place": "0.2 Å from an fcc hollow (above no atom of the second layer)", "nearest_neighbours_A": "2 Al at 2.27, 1 Al at 2.31", "size_of_the_adatom's_moment_muB": 0.0}}, "RPBE": {"lowest site": {"place": "0.3 Å from an hcp hollow (above an atom of the second layer)", "nearest_neighbours_A": "2 Al at 2.27, 1 Al at 2.34, 1 Al at 2.52", "size_of_the_adatom's_moment_muB": 0.0}, "saddle of the easiest hop": {"place": "0.3 Å from an fcc hollow (above no atom of the second layer)", "nearest_neighbours_A": "2 Al at 2.31, 1 Al at 2.37", "size_of_the_adatom's_moment_muB": 0.0}}}, "clean_surface": {"work_function_eV": {"r²SCAN+rVV10": 4.02, "PBEsol": 3.98, "RPBE": 3.85}}, "free_atom": {"moment_muB": {"r²SCAN+rVV10": 2.0, "PBEsol": 2.0, "RPBE": 2.0}}, "notes_on_the_results": {"doubts": ["The search in RPBE ended with a site or path that DFT hadn't converged and that might change a barrier.", "The search met a structure in which the atom has gone beneath the surface, or displaced or reacted with its atoms, and which is 1.09 eV lower in r²SCAN+rVV10, 0.99 eV lower in PBEsol and 0.67 eV lower in RPBE. So any barriers are those of a metastable adatom. In r²SCAN+rVV10 that structure is the exchange's end.", "At the lowest site the atom lies at least partly within the top layer, so it is no ordinary adatom, and a hop's barrier includes its climb out."]}, "run_times": ["r²SCAN+rVV10 relaxation of a bulk metal in the DFT code (1 atoms): 7 s on 8 vCPUs (AMD EPYC).", "r²SCAN+rVV10 relaxation of a clean slab (64 atoms): 92 s on 16 vCPUs (AMD EPYC).", "search for sites and paths on the learned potential PET-OMat-S v1.0.0 (65 atoms): 212 s on 8 vCPUs (AMD EPYC).", "r²SCAN+rVV10 single points that steer the search in the DFT code, 5 runs (65 atoms): 8 to 16 s each on one H100.", "search for sites and paths on the learned potential PET-MAD-S v1.6.0, corrected to the DFT points so far, 14 runs (65 atoms): 214 to 894 s each on 8 vCPUs (AMD EPYC, Intel Xeon).", "r²SCAN+rVV10 points that settle a minimum, and its search for lower states, in the DFT code, 4 runs (65 atoms): 30 to 37 s each on one H100.", "r²SCAN+rVV10 points that settle a saddle, and its search for lower states, in the DFT code, 3 runs (65 atoms): 31 to 47 s each on one H100.", "r²SCAN+rVV10 single point of a clean slab, with the search for lower states, in the DFT code (64 atoms): 17 s on one H100.", "r²SCAN+rVV10 states of a free atom in the DFT code (1 atoms): 150 s on 8 vCPUs (AMD EPYC).", "PBEsol relaxation of a bulk metal in the DFT code (1 atoms): 5 s on 8 vCPUs (AMD EPYC).", "PBEsol relaxation of a clean slab, 2 runs (64 atoms): 7 to 57 s each on 16 vCPUs (AMD EPYC).", "PBEsol single point of a clean slab, with the search for lower states, in the DFT code (64 atoms): 96 s on 16 vCPUs (Intel Xeon 6975P-C).", "PBEsol states of a free atom in the DFT code (1 atoms): 58 s on 8 vCPUs (AMD EPYC).", "PBEsol points that settle a saddle, and its search for lower states, in the DFT code, 5 runs (65 atoms): 29 to 46 s each on one H100.", "PBEsol points that settle a minimum, and its search for lower states, in the DFT code, 5 runs (65 atoms): 27 to 39 s each on one H100.", "PBEsol single points that steer the search in the DFT code (65 atoms): 10 s on one H100.", "RPBE relaxation of a bulk metal in the DFT code (1 atoms): 6 s on 8 vCPUs (AMD EPYC).", "RPBE relaxation of a clean slab, 2 runs (64 atoms): 11 to 60 s each on 16 vCPUs (AMD EPYC, Intel Xeon).", "RPBE single point of a clean slab, with the search for lower states, in the DFT code (64 atoms): 108 s on 16 vCPUs (AMD EPYC 9755).", "RPBE states of a free atom in the DFT code (1 atoms): 18 s on 8 vCPUs (AMD EPYC).", "RPBE points that settle a saddle, and its search for lower states, in the DFT code, 5 runs (65 atoms): 27 to 56 s each on one H100.", "RPBE points that settle a minimum, and its search for lower states, in the DFT code, 6 runs (65 atoms): 22 to 75 s each on one H100.", "RPBE single points that steer the search in the DFT code (65 atoms): 8 s on one H100."]}